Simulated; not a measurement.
{"formula": "Na2ReN3", "space_group": "Cmc2_1", "property": "effective masses", "method": {"name": "r²SCAN without spin–orbit coupling or phonons, as the bare bands' conductivity masses, averaged over each edge's carriers at 300 K", "program": "The DFT code and BoltzTraP2 26.3.1", "known_error": "We have no test on bands as narrow as its holes', whose masses depend strongly on the functional, and whose real carriers often hop as small polarons, while in our tests the electrons' masses of 12 semiconductors were 8% off HSE06's."}, "notes": ["A carrier's mass is the harmonic mean over directions.", "The distance to the next band is the least at one k-point, among the states within 0.1 eV of the edge.", "Spin–orbit coupling on its heavy atoms can change the masses markedly.", "Coordinates of k are in the reciprocal axes of the conventional cell.", "The remaining notes are on the crystal's structure and ground state.", "The gap in r²SCAN is typically 20 to 30% too narrow, by our tests.", "With spin–orbit coupling a gap in r²SCAN is usually too narrow, so it needn't be nearer the real one than the gap without."], "caution": "Some of these results are doubtful; see the notes after them.", "structure": {"cell": {"a": 10.823, "b": 6.408, "c": 5.517}, "sites": [["Na", "8b", 0.1639, 0.1622, 0], ["Re", "4a", 0, 0.3481, 0.4812], ["N", "4a", 0, 0.3941, 0.1427], ["N", "8b", 0.1316, 0.2027, 0.5554]], "relaxed_in": "r²SCAN", "starting_structure": "a calculated one from the Alexandria database"}, "values": {"electron_mass_mₑ": 2.6, "electron_masses_by_direction_mₑ": {"along c": 1.4, "along b": 2.6, "along a": 24}, "electron_density_of_states_mass_mₑ": 4.4, "effective_density_of_conduction_states_at_300_K_per_cm3": 2.3e+20, "conduction_bottom_at": "Γ", "distance_to_the_next_conduction_band_eV": 0.58, "hole_mass_mₑ": 6.3, "hole_masses_by_direction_mₑ": {"along c": 4.5, "along b": 4.5, "along a": 30}, "hole_density_of_states_mass_mₑ": 16, "effective_density_of_valence_states_at_300_K_per_cm3": 1.7e+21, "valence_top_at": "near k = (0, 0.6, 0)", "distance_to_the_next_valence_band_eV": 0.0}, "ground_state": {"method": "r²SCAN", "program": "dft", "energy_above_hull_meV_per_atom": 26, "magnetic_order": "none"}, "notes_on_the_results": {"notes": ["HSE06 puts the valence top at zone-boundary point k = (0, 0, 0.5), so the holes' masses may differ from these."]}, "run_times": {"this_property": ["r²SCAN single point with band energies, 2 runs (12 atoms, 48 k-points): 14 s (bands at 1 k-point) and 23 s (bands at 58 k-points) on 4 vCPUs (Intel Xeon).", "r²SCAN single point with band energies, 4 runs (12 atoms, 48 k-points): from 13 s (bands at 260 k-points) to 27 s (bands at 320 k-points) on 16 vCPUs, summing to 82 s.", "BoltzTraP2, band interpolation and Boltzmann transport (12 atoms, 4 bands, 562 irreducible k-points): 5 s on 4 vCPUs (AMD EPYC).", "Together these used 25 vCPU-minutes."]}}